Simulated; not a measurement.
{"material": "amorphous Al₇₀Si₃₀ oxide", "nominal_atomic_percent": {"Al": 26.42, "O": 62.26, "Si": 11.32}, "how_its_cells_were_made": "The learned potential PET-MAD-S 1.6 cooled 6 melts of about 98 atoms (starting temperature 3600 to 4200 K) at 80 to 92 K/ps, with its pressure corrected to DFT's, to 45% of their starting temperature, and then to 300 K in a few ps. VASP, in r²SCAN+rVV10 without spin, then relaxed each glass's atoms and volume at 0 K. Springs kept the hot anions from pairing. So fast a quench leaves more disorder than a real glass has, and the composition may really crystallise or unmix.", "cells": 6, "density": {"method": "The volume that VASP's r²SCAN+rVV10 gave after the learned potential's quench.", "known_error": "It was 4% from the measured density (root mean square) in 45 oxide glasses and dense films.", "g_per_cm3": 2.93}, "thermal_conductivity": {"method": "Calculated by the harmonic theory of Allen and Feldman, in r²SCAN+rVV10 without spin, by our plane-wave PAW DFT code. That relaxed each cell's atoms again at its volume, to 0.003 eV/Å, and found its force constants by perturbation theory, at 500 eV and Γ. They were interpolated to 4×4×4 wavevectors, with the long-ranged forces of the Born charges. A mode's diffusivity sums its couplings to the others by the heat flux, and we gave that sum's delta function a Gaussian's standard deviation of 1.5 to 1.6 meV, which is four spacings of the lower half of the modes. The modes have Bose–Einstein statistics, and the structure is frozen at every temperature. Anharmonicity, the long free paths of sound waves, any electrons' heat and a film's interfaces are left out.", "known_error": "It usually reads low, and it failed its check on films. For about 55 bulk oxide glasses at room temperature, it gave a median 0.8 of the measured value, and 0.65 to 1.1 for eight in ten. About a quarter of those were measured as diffusivities, which we multiplied by our own heat capacities. For 19 oxide and nitride films the median was 0.8 too, but that range was 0.5 to 1.6, and it predicted the changes between one laboratory's films no better than assuming none. In–Zn and In–Ga–Zn oxides read 0.45 to 0.75, and no oxide of Hf or Zr could be checked. Other temperatures are nearly unchecked, and the cold values can be much lower still, as Si₃N₄'s was at 100 K.", "numerical_tests": "In tests on three to fourteen oxide cells each, other k-points, a higher cutoff or HSE06 moved the value at 300 K by under 2%. Twice the atoms moved Al₂O₃'s by 2%, and SiO₂'s by −1 ± 8%. VASP's force constants, with our own sum, agreed within 3% in two cells.", "cautions": ["Some of these results are doubtful; see the notes after them."], "at_300_k_w_per_m_k": 1.25, "its_standard_error_over_the_cells": 0.02, "by_cell_at_300_k_w_per_m_k": {"1": 1.24, "2": 1.31, "3": 1.23, "4": 1.34, "5": 1.18, "6": 1.21}, "thermal_diffusivity_at_300_k_mm2_per_s": 0.554, "by_temperature_w_per_m_k": {"100 K": 0.515, "150 K": 0.787, "200 K": 0.992, "250 K": 1.14, "300 K": 1.25, "400 K": 1.4, "500 K": 1.48, "600 K": 1.54}, "notes_on_the_results": {"cautions": ["In cell 2, some interpolated modes away from Γ are imaginary, and are left out.", "In cell 2, halving or doubling the Gaussian changes the value at 100 K by 13%."]}}, "minimum_thermal_conductivity": {"method": "Cahill and Pohl's formula, for comparison, with the speeds of sound from Voigt's averages of VASP's r²SCAN+rVV10 elastic constants. For those a learned potential proposed how the ions follow a strain.", "known_error": "For about 75 oxides and nitrides, the value at 300 K was a median 1.0 times the measured one, and 0.7 to 1.6 for eight in ten. Such cells' Young's moduli average about a fifth under the measured ones, so the speeds are probably a tenth low.", "longitudinal_and_transverse_speeds_km_per_s": [7.08, 3.99], "at_300_k_w_per_m_k": 1.3, "at_high_temperature_w_per_m_k": 1.6}, "thermodynamics": {"method": "Our harmonic sums over the same r²SCAN+rVV10 modes of our DFT code, at constant volume.", "known_error": "They weren't checked against measurements. They leave out anharmonicity, expansion, the glass transition and the configurational entropy.", "heat_capacity_j_per_g_k": {"100 K": 0.236, "150 K": 0.404, "200 K": 0.551, "250 K": 0.672, "300 K": 0.771, "400 K": 0.912, "500 K": 1.0, "600 K": 1.06}, "vibrational_entropy_at_300_k_j_per_k_and_mole_of_atoms": 13.4, "zero_point_energy_mev_per_atom": 95.4}, "vibrations": {"method": "Our sums over the same harmonic r²SCAN+rVV10 modes and Allen–Feldman diffusivities of our DFT code, with the cells pooled. A participation ratio is 1 where all atoms share a mode's energy equally.", "known_error": "They weren't checked against measurements. In four cells of various glasses, VASP's wavenumbers agreed within about 5 cm⁻¹ (root mean square). So small a cell describes the lowest band poorly, and overstates a localised mode's participation ratio.", "columns": ["per cent of the modes", "their mean diffusivity in mm²/s", "per cent of the conductivity at 300 K", "their mean participation ratio at Γ", "per cent of the infrared intensity at Γ, by the Born charges of every cell"], "by_wavenumber_per_cm": {"0 to 100": [3.2, 1.143, 10.5, 0.38, 0.5], "100 to 200": [11.1, 0.75, 22.9, 0.48, 1.7], "200 to 300": [13.9, 0.637, 22.7, 0.49, 4.2], "300 to 400": [14.2, 0.548, 17.9, 0.49, 8.2], "400 to 500": [11.8, 0.468, 11.0, 0.48, 11.4], "500 to 600": [9.8, 0.385, 6.3, 0.41, 9.9], "600 to 700": [9.3, 0.338, 4.3, 0.37, 12.6], "700 to 800": [8.0, 0.258, 2.2, 0.29, 14.1], "800 to 900": [6.2, 0.22, 1.2, 0.19, 12.7], "900 to 1000": [5.2, 0.161, 0.5, 0.12, 8.4], "1000 to 1100": [4.1, 0.164, 0.3, 0.1, 9.1], "1100 to 1200": [2.8, 0.168, 0.2, 0.06, 6.2], "1200 to 1300": [0.5, 0.117, 0.0, 0.03, 1.1]}}, "dielectric_response": {"method": "Perturbation theory in r²SCAN+rVV10 by our DFT code, on a shifted 2×2×2 mesh, with the ions' part from the harmonic modes at Γ. One soft mode can dominate that part in a cell, so these are medians over every cell.", "known_error": "These weren't themselves checked against measurements. In 356 oxide cells both constants were a median 2% above those of a method in VASP, whose static constant erred by about 25% against measured oxides. That one was 1.6 to 1.8 times too high for five of nine films with much La or Zr, and only 0.4 to 0.6 of the four highest measured constants, those of Nb₂O₅, SrTa₂O₆, LaLuO₃ and a bismuth borate.", "electronic_dielectric_constant": 2.65, "static_dielectric_constant": 8.41, "mean_born_charges_e": {"Al": 2.8, "O": -1.76, "Si": 3.16}}, "run_times": ["r²SCAN+rVV10 relaxation, perturbation theory with a field and Allen–Feldman sums in our DFT code, 6 runs (98 to 101 atoms): 223 to 357 s each on 16 vCPUs (AMD EPYC)."]}